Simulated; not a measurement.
{"formula": "Y2CoRhGa4", "space_group": "Amm2", "property": "electric field gradients and quadrupole couplings", "method": {"name": "r²SCAN", "program": "dft", "known_error": "In our tests on 74 crystals, none a known magnet or with a U, 83 quadrupole couplings lay typically 10% from the measured ones, but small ones can be far off, and in four salts with nearly degenerate d orbitals Fe's Mössbauer splittings were mostly 1.6 to 3 times too large."}, "notes": ["The gradients are for atoms at rest. Vzz is the tensor's principal value of largest size. A coupling is the size of eQVzz/h, for the isotope's tabulated quadrupole moment Q (Stone, IAEA, INDC(NDS)-0833, 2021). A site's number counts its element's sites in the structure's order.", "The gradients are those of the magnetic state, whose order, uneven filling of the orbitals or slight distortion can give a site a gradient or an asymmetry that the structure's symmetry forbids. Where it makes a site's atoms differ, the largest is given. An NQR line leaves out the hyperfine field of that order, which would split it.", "The remaining notes are on the crystal's structure and ground state.", "r²SCAN puts the magnetic metals Cr, Fe and Co too low in energy beside many of their compounds, so one that has been made can seem unstable, most of all where that element is among its competing phases.", "A non-collinear magnetic order, of which none was calculated, may be lower.", "r²SCAN can give a metal moments that are too large, or that the real one lacks, and can choose the wrong order."], "caution": "Some of these results are doubtful; see the notes after them.", "values": {"sites": {"Y1": {"Vzz_1e21_V_per_m2": 5.38, "asymmetry": 0.83}, "Y2": {"Vzz_1e21_V_per_m2": -5.78, "asymmetry": 0.59}, "Co": {"Vzz_1e21_V_per_m2": 1.48, "asymmetry": 0.1, "isotope": "59Co", "quadrupole_coupling_size_MHz": 15.1, "highest_NQR_line_MHz": 3.23}, "Rh": {"Vzz_1e21_V_per_m2": -4.46, "asymmetry": 0.02}, "Ga1": {"Vzz_1e21_V_per_m2": 6.09, "asymmetry": 0.12, "Vzz_axis": "at 84° to its shortest bond (to Ga)", "isotope": "69Ga", "quadrupole_coupling_size_MHz": 25.2, "highest_NQR_line_MHz": 12.6}, "Ga2": {"Vzz_1e21_V_per_m2": 6.75, "asymmetry": 0.08, "Vzz_axis": "along c", "isotope": "69Ga", "quadrupole_coupling_size_MHz": 27.9, "highest_NQR_line_MHz": 14.0}}}, "structure": {"cell": {"a": 6.669, "b": 4.205, "c": 10.098}, "sites": [["Y", "2a", 0, 0, 0], ["Y", "2b", 0.5, 0, 0.1524], ["Co", "2a", 0, 0, 0.2873], ["Rh", "2b", 0.5, 0, 0.8711], ["Ga", "4c", 0.1887, 0, 0.7173], ["Ga", "4c", 0.2993, 0, 0.4333]], "relaxed_in": "r²SCAN", "starting_structure": "a calculated one from the Open Quantum Materials Database"}, "ground_state": {"method": "r²SCAN", "program": "dft", "energy_above_hull_meV_per_atom": 54, "magnetic_order": "antiferromagnetic"}, "notes_on_the_results": {"notes": ["By Löwdin's projections, Ga1's p orbital along the axis of Vzz holds 0.72 electrons, and the two across it 0.85 each on average; Ga2's p orbital along the axis of Vzz holds 0.71 electrons, and the two across it 0.80 each on average. These counts move charge from anions to cations, so they compare only between sites with like neighbours, and to about 0.03 electron. In our tests an imbalance of under 0.2 electron followed the gradient poorly.", "At Y1, Y2, Co and Rh, a coarser mesh of k-points may change the gradient by up to a quarter, or by 0.04 × 10²¹ V/m² where it is small.", "Where the asymmetry is near 1, Vzz's sign and axis say little."]}, "run_times": {"this_property": ["r²SCAN single point with electric field gradients, 2 runs (16 atoms, spin-polarised): 2.3 min (320 k-points) and 4.5 min (672 k-points) on 16 vCPUs (AMD EPYC).", "r²SCAN single point (16 atoms, 378 k-points, spin-polarised): 2.6 min on 16 vCPUs (AMD EPYC).", "Together these used 2.5 vCPU-hours."]}}